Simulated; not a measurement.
{"formula": "Ce6Mg23C", "space_group": "Fm-3m", "property": "electric field gradients and quadrupole couplings", "method": {"name": "r²SCAN", "program": "dft", "known_error": "In our tests on 74 crystals, none a known magnet or with a U, 83 quadrupole couplings lay typically 10% from the measured ones, but small ones can be far off, and in four salts with nearly degenerate d orbitals Fe's Mössbauer splittings were mostly 1.6 to 3 times too large."}, "notes": ["The gradients are for atoms at rest. Vzz is the tensor's principal value of largest size. A coupling is the size of eQVzz/h, for the isotope's tabulated quadrupole moment Q (Stone, IAEA, INDC(NDS)-0833, 2021). A site's number counts its element's sites in the structure's order.", "Spin–orbit coupling is left out, which can move the gradients at and beside Ce. In our tests it moved some heavy elements' by next to nothing, and Bi's in Bi₂Se₃ by over half.", "The gradients are those of the magnetic state, whose order, uneven filling of the orbitals or slight distortion can give a site a gradient or an asymmetry that the structure's symmetry forbids. Where it makes a site's atoms differ, the largest is given. An NQR line leaves out the hyperfine field of that order, which would split it.", "The remaining notes are on the crystal's structure and ground state.", "r²SCAN leaves the 4f electron of trivalent Ce at the Fermi level, which can make an insulator a metal. A partly filled 4f shell has several states in r²SCAN, and a calculation can end in one that is up to 0.1 eV per atom above the lowest.", "r²SCAN can give a metal moments that are too large, or that the real one lacks, and can choose the wrong order."], "caution": "The crystal's structure or ground state is in some doubt; see the notes after the results.", "values": {"sites": {"Ce": {"Vzz_1e21_V_per_m2": null}, "Mg1": {"Vzz_1e21_V_per_m2": 0.0}, "Mg2": {"Vzz_1e21_V_per_m2": -0.62, "asymmetry": 0.03, "Vzz_axis": "along ⟨110⟩", "isotope": "25Mg", "quadrupole_coupling_size_MHz": 2.96, "highest_NQR_line_MHz": 0.889}, "Mg3": {"Vzz_1e21_V_per_m2": -0.3, "asymmetry": 0.0, "Vzz_axis": "along ⟨111⟩ (towards a neighbouring Mg)", "isotope": "25Mg", "quadrupole_coupling_size_MHz": 1.42, "highest_NQR_line_MHz": 0.427}, "Mg4": {"Vzz_1e21_V_per_m2": -0.27, "asymmetry": 0.0, "Vzz_axis": "along ⟨111⟩", "isotope": "25Mg", "quadrupole_coupling_size_MHz": 1.31, "highest_NQR_line_MHz": 0.393}, "C": {"Vzz_1e21_V_per_m2": 0.0}}}, "structure": {"cell": {"a": 14.461}, "sites": [["Ce", "24e", 0.3184, 0, 0], ["Mg", "4a", 0, 0, 0], ["Mg", "24d", 0, 0.25, 0.25], ["Mg", "32f", 0.1205, 0.1205, 0.1205], ["Mg", "32f", 0.3272, 0.3272, 0.3272], ["C", "4b", 0.5, 0.5, 0.5]], "relaxed_in": "r²SCAN", "starting_structure": "a measured one from the Crystallography Open Database"}, "ground_state": {"method": "r²SCAN", "program": "dft", "energy_above_hull_meV_per_atom": 0, "magnetic_order": "ferromagnetic", "kind_of_order_is_decided_in_this_method": false}, "notes_on_the_results": {"notes": ["In 10²¹ V/m², Vzz comes out as −3.88 (asymmetry 0.00) at Ce. That isn't given as a value, since the f shell may be partly filled, and this calculation can't be relied on for which of its orbitals are filled.", "The remaining notes are on the crystal's structure and ground state.", "The magnetic order is undecided, since the lowest states are too close to rank with confidence."]}, "run_times": {"this_property": ["r²SCAN single point with electric field gradients, 2 runs (30 atoms, spin-polarised): 51 s (4×4×4 k-mesh) and 57 s (5×5×5 k-mesh) on 16 vCPUs (AMD EPYC)."]}}